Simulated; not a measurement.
{"series": "On bare rutile TiO₂(110), one Ti atom takes one SCH₃ after another", "what_changes": "their number", "about": "These values are gathered from the members' own records, and the series may have further members that aren't given here. A pair of members is compared in the methods that have both. The methods disagree on it if two put it in opposite orders, each by more than any stated margin, and it's otherwise too close to tell if one is within that margin. Signs are counted likewise. A percentage is null where the mean size is within the margin. Agreement between methods doesn't show that they're right.", "quantities": [{"quantity": "the energy to take up the last ligand from its acid, in eV", "methods_and_checks": ["A model of a step in thermal atomic layer etching. Materials and reagents are varied systematically, so this pair needn't be a known or workable etch. Each value is the energy of its equation's right side less the left, so a large positive one is a very unfavourable step. What isn't in square brackets is a gas. Each gas is the one written molecule, though some would condense or form dimers, as those of Al and Ga do strongly. Plane-wave PAW DFT, with no zero-point terms. Learned potentials proposed the structures, r²SCAN+rVV10 converged them, and any other method is a single point on those. RPBE has no dispersion term, so can put a state that dispersion binds, as it does a large adsorbed molecule, far too high. This sort missed our check against whether acetylacetone etches oxide powders continuously, a little or not at all, which tests only an order. Over 9 cases, the energy of an atom's whole removal from one flat face in r²SCAN+rVV10 put 7 of 20 like pairs (35%) in the measured order, where the mark was 75% and chance gives 50%. So these energies alone don't tell which oxides an acid etches. No other acid was tested. Split afterwards, 4 of 6 pairs of one valence were right, but only 3 of the other 14. The likely reason is that these energies lack the entropy of the gas that is used up, and so favour a metal that takes more ligands. With two or more ligands on the atom, one search alone can miss a far lower form. "], "members": [{"member": "1", "note": "[surface] + CH₃SH → [Ti with 1 SCH₃, 1 H]. Its own record lists a doubt.", "r²SCAN+rVV10": -1.22, "HSE06-D3(BJ)": -1.34, "rev-vdW-DF2": -1.05, "RPBE": -0.16, "ωB97M-V": -1.17}, {"member": "2", "note": "[Ti with 1 SCH₃, 1 H] + CH₃SH → [Ti with 2 SCH₃, 2 H]. By a learned potential, the surface with 2 SCH₃ on its Ti atom and 2 H on its O atoms is metastable by about 1.1 eV. Its own record lists a doubt.", "r²SCAN+rVV10": -0.48, "HSE06-D3(BJ)": -0.57, "rev-vdW-DF2": -0.37, "RPBE": 0.63, "ωB97M-V": -0.37}, {"member": "3", "note": "[Ti with 2 SCH₃, 2 H] + CH₃SH → [Ti with 3 SCH₃, 3 H]. With 3 SCH₃, the Ti atom has moved 5.3 Å from its site, and is already partly removed. By a learned potential, the surface with 3 SCH₃ on its Ti atom and 3 H on its O atoms is metastable by about 1.4 eV. Its own record lists a doubt.", "r²SCAN+rVV10": -0.64, "HSE06-D3(BJ)": -0.76, "rev-vdW-DF2": -0.56, "RPBE": -0.12, "ωB97M-V": -0.63}, {"member": "4", "note": "[Ti with 3 SCH₃, 3 H] + CH₃SH → [Ti with 4 SCH₃, 4 H]. With 3 SCH₃, the Ti atom has moved 5.3 Å from its site, and is already partly removed. With 4 SCH₃, the Ti atom has moved 5.4 Å from its site, and is already partly removed. By a learned potential, the surface with 3 SCH₃ on its Ti atom and 3 H on its O atoms is metastable by about 1.4 eV. Its own record lists a doubt.", "r²SCAN+rVV10": -0.18, "HSE06-D3(BJ)": -0.21, "rev-vdW-DF2": -0.11, "RPBE": 0.7}], "agreement": {"margin": 0.03, "all methods but RPBE": {"on_each_member's_sign": {"agree": 4, "disagree": 0}, "on_each_pair's_order": {"agree": 6, "disagree": 0}}, "all methods": {"on_each_member's_sign": {"agree": 2, "disagree": 2}, "on_each_pair's_order": {"agree": 6, "disagree": 0}}, "HSE06-D3(BJ) against r²SCAN+rVV10": {"on_each_member's_sign": {"agree": 4, "disagree": 0}, "on_each_pair's_order": {"agree": 6, "disagree": 0}, "mean_difference": -0.09, "mean_absolute_difference_as_percent_of_the_mean_size": 14.3, "mean_absolute_difference_in_changes_between_members_as_percent_of_their_mean_size": 9.1}, "rev-vdW-DF2 against r²SCAN+rVV10": {"on_each_member's_sign": {"agree": 4, "disagree": 0}, "on_each_pair's_order": {"agree": 6, "disagree": 0}, "mean_difference": 0.107, "mean_absolute_difference_as_percent_of_the_mean_size": 17.1, "mean_absolute_difference_in_changes_between_members_as_percent_of_their_mean_size": 10.1}, "ωB97M-V against r²SCAN+rVV10": {"on_each_member's_sign": {"agree": 3, "disagree": 0}, "on_each_pair's_order": {"agree": 3, "disagree": 0}, "mean_difference": 0.0567, "mean_absolute_difference_as_percent_of_the_mean_size": 7.3, "mean_absolute_difference_in_changes_between_members_as_percent_of_their_mean_size": 13.5}, "RPBE against r²SCAN+rVV10": {"on_each_member's_sign": {"agree": 2, "disagree": 2}, "on_each_pair's_order": {"agree": 6, "disagree": 0}, "mean_difference": 0.892, "mean_absolute_difference_as_percent_of_the_mean_size": 141.7, "mean_absolute_difference_in_changes_between_members_as_percent_of_their_mean_size": 59.5}}}]}